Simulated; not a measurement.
{"formula": "Ni3FeSe4", "space_group": "P-43m", "property": "optical response and colour of a metal", "method": {"name": "r²SCAN", "program": "dft", "known_error": "In our tests on 21 metals, its reflectance near 633 nm missed the measured one by 4 percentage points in the median, but by 19 to 28 in copper, TiN and AuAl₂, and in an earlier test by 38 in VN."}, "notes": ["The spectrum is that of independent particles, without local fields or spin–orbit coupling. The free electrons' damping isn't calculated, but taken as 0.1 eV. The transitions between bands are smeared by 0.1 eV, and their lifetimes, which would smooth peaks and dips, are left out.", "A reflectance is a flat surface's at normal incidence, and the colour is that of its mirror reflection in daylight. They and ε are means over polarisations. The film is free-standing and has that mean ε, and the sunlight is AM1.5G. The sphere is far smaller than the wavelength, and a value for a range is a mean over photon energy. The dip is the lowest clear local minimum from 390 to 750 nm, and its place is only rough.", "These are the figures of the magnetic order that is given, and can change much with that order. The plasma energy and colour can be far off if the moments are false.", "The lowest plasmon is taken as the first energy at which ε₁ rises through zero with an ε₂ under 2, or under 5 if that zero is sharp. The strongest peak of energy loss can lie far higher. Over 8 eV ε₁ often grazes zero, so the plasmon can be many eV wide, and another zero could have counted. Its energy hasn't been tested against measurement.", "The remaining notes are on the crystal's structure and ground state.", "Without a U, r²SCAN can turn an insulating sulfide or selenide with moments into a metal, as r²SCAN did GaV₄S₈ in our tests, though most such metals had no gap in HSE06 either.", "r²SCAN can give a metal moments that are too large, or that the real one lacks, and can choose the wrong order."], "values": {"unscreened_plasma_energy_of_free_electrons_eV": 2.81, "lowest_plasmon_eV": 18.33, "interband_onset_eV": null, "reflectance_percent": {"450 nm": 34, "550 nm": 35, "633 nm": 53, "650 nm": 53}, "permittivity_at_633_nm": {"ε1": -4.2, "ε2": 9.9}, "dip_in_reflectance": {"wavelength_nm": 570, "reflectance_percent": 33}, "interband_ε2": {"0.5 eV": 33, "0.75 eV": 20, "1 eV": 14, "1.25 eV": 8.0, "1.5 eV": 14, "2 eV": 8.0, "3 eV": 5.4, "5 eV": 4.9}, "plasmonic_quality_−ε1/ε2_at_633_nm": 0.43, "colour_CIELAB": {"L*": 68, "a*": 8, "b*": 5, "C*": 9}, "sunlight_absorbed_by_an_opaque_piece_percent": 56, "daylight_through_a_10_nm_film_percent": 49, "absorption_of_a_small_sphere_in_water_um2_per_um3": {"400 to 700 nm": 28, "700 to 1350 nm": 9.3}, "mean_interband_ε2_from_800_to_2500_nm": 16}, "structure": {"cell": {"a": 5.376}, "sites": [["Ni", "3c", 0, 0.5, 0.5], ["Fe", "1b", 0.5, 0.5, 0.5], ["Se", "4e", 0.2481, 0.2481, 0.2481]], "relaxed_in": "r²SCAN", "starting_structure": "a calculated one from the Open Quantum Materials Database"}, "ground_state": {"method": "r²SCAN", "program": "dft", "energy_above_hull_meV_per_atom": 37, "magnetic_order": "ferrimagnetic"}, "notes_on_the_results": {"notes": ["The mean ε₁ first rises through zero at 1.19 eV, but with an ε₂ of 8.3 that is too damped to count as a plasmon. The lowest zero that is sharp, or has little loss, is the plasmon at 18.33 eV.", "Up to 8 eV, the mean ε₂ of the transitions between bands has local peaks of 16 at 1.7 eV and 6.7 at 5.4 eV. It is already over 1 at 0.3 eV, the lowest energy that is looked at, so no onset is given. A clear window, in which it stays under 1 just above the plasmon, is looked for only where the plasmon lies under 5 eV.", "Between 0.5 and 5 eV, a small sphere of it in water absorbs with its most prominent peak at 3.34 eV, where its cross-section for each volume is 42 μm² per μm³ and ε is 0.69 + 4.3i. The sphere's plasmon needs ε₁ near −3.5 and a small ε₂."]}, "run_times": {"this_property": ["r²SCAN single point with independent-particle optics (8 atoms, 864 k-points, 66 empty bands, spin-polarised): 17 min on 4 vCPUs (AMD EPYC)."]}}